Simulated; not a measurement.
{"property": "hyperfine couplings of a paramagnetic defect, as ESR and ENDOR would see them", "host": "rutile TiO₂", "formula": "TiO2", "defect": "Mg on a site of Ti next to an interstitial H", "symbol": "Mg_Ti–H_i", "charge": 0, "spin_S": "1/2", "method": "Every coupling is calculated by DFT, and not measured, in the plane-wave PAW program VASP 6.6.1 (a patched build), with the tensors as in Szász, Hornos, Marsman and Gali (Phys. Rev. B 88, 075202). Each is under its method's name: the screened hybrid HSE06; DD-PBE0, an unscreened hybrid with a share of 1/ε∞ = 0.143 of exact exchange (with ε∞ from r²SCAN in our DFT code); the meta-GGA r²SCAN; or the GGA PBEsol. With less exact exchange a trapped carrier tends to spread further. The cell has 144 sites, on r²SCAN's lattice from our DFT code, with the Γ point alone, a cutoff of 405 eV and the PAW files H, Mg_pv, O and Ti_sv. The starting structure and the spin came from an earlier search over sites, shapes and spins, in r²SCAN and HSE06 in our DFT code. HSE06 relaxed it at that spin, aiming at forces under 0.05 eV/Å. Each method was then made self-consistent at that one structure and spin, from HSE06's orbitals. The contact term includes VASP's perturbative term for the core's polarisation at O and Ti, which VASP finds with a GGA's potential in every method. It leaves out the frozen core's polarisation at Mg. The calculation is scalar-relativistic, with no spin–orbit coupling, and so has no g shift and no orbital term. It has no vibrations either. Nuclear spins, moments and abundances are from EasySpin's table, after Stone (IAEA INDC(NDS)-0658 and 0650).", "lab_check": "For nuclei other than transition-metal guests' own, the method passed its check against 73 measured couplings of 45 centres: HSE06's median error in a coupling's size was 7%, with 65 within 30%. DD-PBE0's was 7%, r²SCAN's 10% and PBEsol's 19%. HSE06's median error in 16 measured quadrupole couplings' sizes was 8%, and 58 of 71 centres had the point group of their source's model. Signs weren't checked, and many of the measured values were read from abstracts or from others' tables. Another 8 measured centres have no finished calculation.", "known_error": "In tests in HSE06 on a few centres, the largest coupling of the atom with the most spin changed by up to 7% in a cell twice as large (5 centres, in SiC, AlN, Si₃N₄ and HfO₂), by up to 3% with a higher cutoff and finer grids (9 centres), and by under 1% when relaxed further (10). In the first two of those tests, weaker couplings changed by up to 11% and 6%. All of those were at the Γ point. For five more centres in smaller cells of InGaZnO₄, In₂O₃ and ZnO, three of them at a mean-value point, the higher cutoff and finer grids changed none by over 4%. In narrower gaps the spin reaches further, and the errors are larger: for Se⁺ in Si, in PBEsol, 512 sites on a mesh changed the nearest Si's coupling by about 20%, and a weaker one by over a factor of two. Each PAW file was tested on a few small radicals or free ions, against all-electron X2C in PySCF in the same functional, with the coupling's operator by our own code. Each isotope below has VASP's error in a for the worst test with s-like spin, and for the worst with pure p or d spin, whose a comes from polarisation alone, where there was such a test. Those errors are percentages of the all-electron HSE06 value, and a positive one lies on the side away from zero. With p or d spin, much of r²SCAN's and PBEsol's difference from HSE06 in a is this error in the core's treatment, so b and the atoms' spins compare the functionals more fairly. The field gradients weren't tested in that way. Quadrupole couplings of B, Zn, Ga, Ge and In may be somewhat off. Searching 61 defects again, with three times the random moves, found a lower state at 7 of their 183 stable charges (4%).", "definitions": "Couplings are for H = S·A·I, with the state's whole spin S, and include the sign of the isotope's magnetic moment. The isotropic part a is the contact term. The axial part b is half of the dipolar principal value of largest size, so an axial tensor has a + 2b along its axis and a − b across it. At g = 2, 28.0 MHz splits a line by 1 mT. Vzz is the electric field gradient's principal value of largest size, and η is |Vxx − Vyy|/|Vzz|. In the methods other than HSE06, b and Vzz are from the principal values whose axes lie nearest to HSE06's. An atom's spin is the net spin, in electrons, of all the space that is nearer to it than to any other atom, so a vacancy's is shared among its neighbours. The parts by angular momentum are those within its PAW sphere, which misses much of a diffuse orbital and can take in some of a neighbour's. Places are in Å from the defect's middle. They and the axes are in the Cartesian frame of the primitive cell below. A small v is a vacancy.", "notes": ["In the search this charge was never the lowest, at any Fermi level in the gap, so it would be seen only out of equilibrium, as after light or irradiation."], "structure_in_HSE06": {"in_words": "One H lies between the sites, with 1 O at 0.98 Å. One Mg lies on a 6-fold site of Ti, with 6 O at 2.02 to 2.09 Å and 1 H at 2.42 Å. Those two atoms are 2.42 Å apart.", "atoms_as_element_x_y_z_spin": ["H -0.11 -0.93 0.76 0.00", "Mg 0.11 0.93 -0.76 0.00", "O -0.74 -0.19 0.78 0.00", "O 0.99 1.83 0.82 0.00", "O 1.00 1.82 -2.35 0.00", "O -1.39 2.31 -0.77 0.01", "O 1.52 -0.56 -0.76 0.01", "O -0.86 -0.05 -2.33 0.89", "O 0.91 -2.76 0.71 0.00", "O 1.49 -0.51 2.19 0.00", "Ti -2.43 -1.41 0.71 0.00", "O -1.37 -2.34 2.20 0.00", "O -1.36 -2.31 -0.78 0.02", "Ti 0.12 1.02 2.25 0.00", "Ti 2.51 -1.40 0.69 0.00"]}, "spin_on_all_atoms_by_element": {"HSE06": {"H": 0.0, "Mg": 0.0, "O": 1.05, "Ti": -0.05}, "DD-PBE0": {"H": 0.0, "Mg": 0.0, "O": 1.06, "Ti": -0.06}, "r²SCAN": {"H": 0.0, "Mg": 0.0, "O": 1.07, "Ti": -0.07}, "PBEsol": {"H": 0.0, "Mg": 0.0, "O": 1.09, "Ti": -0.09}}, "isotopes": {"¹H": {"I": "1/2", "γ/2π_MHz/T": 42.577, "natural_abundance_percent": 99.9885, "tests_on_radicals": {"with s-like spin": {"all_electron_a_in_HSE06_MHz": 1440, "VASP's_error_percent": {"HSE06": 0, "r²SCAN": 1, "PBEsol": 0}}}}, "²⁵Mg": {"I": "5/2", "γ/2π_MHz/T": -2.608, "Q_barn": 0.199, "natural_abundance_percent": 10.0, "tests_on_radicals": {"with s-like spin": {"all_electron_a_in_HSE06_MHz": -177, "VASP's_error_percent": {"HSE06": 0, "r²SCAN": -6, "PBEsol": 0}}, "VASP's_error_in_b_in_HSE06_percent": 1}}, "¹⁷O": {"I": "5/2", "γ/2π_MHz/T": -5.774, "Q_barn": -0.0256, "natural_abundance_percent": 0.038, "tests_on_radicals": {"with s-like spin": {"all_electron_a_in_HSE06_MHz": -275, "VASP's_error_percent": {"HSE06": 3, "r²SCAN": 15, "PBEsol": 6}}, "with pure p spin": {"all_electron_a_in_HSE06_MHz": -58.8, "VASP's_error_percent": {"HSE06": 5, "r²SCAN": 69, "PBEsol": 19}}, "VASP's_error_in_b_in_HSE06_percent": 2}}, "⁴⁷Ti": {"I": "5/2", "γ/2π_MHz/T": -2.404, "Q_barn": 0.302, "natural_abundance_percent": 7.44, "tests_on_radicals": {"with pure d spin": {"all_electron_a_in_HSE06_MHz": 54.8, "VASP's_error_percent": {"HSE06": 21, "r²SCAN": -7}}, "with s-like spin": {"all_electron_a_in_HSE06_MHz": -40.1, "VASP's_error_percent": {"HSE06": -18, "r²SCAN": 28, "PBEsol": -20}}, "VASP's_error_in_b_in_HSE06_percent": 6}}}, "about_the_shells": "No symmetry was imposed on the runs. The approximate point group has those of the crystal's operations that keep the nearby atoms within 0.07 Å (0.2 Å in a flexible network, if its bonds match), and the main spins and their couplings within 15%, in HSE06 or on a mesh if one was run. Spins and tensors are averaged over it, since the supercell and its k-point often have less symmetry than the defect. Where they split like nuclei by more than that, the group found is too low. A shell is the nuclei of one element that lie about as far from the defect's middle and whose principal values match within about 5% of the largest, by symmetry or by chance. Its values are their mean, and its place, neighbours and axis are those of one of them. Only the defect's own atoms, those with the most spin and the most strongly coupled are given, and none that lies nearly as close to the defect's image in the next cell. The values are for one frozen structure, whose spin can be gathered on fewer atoms than ESR finds. A real centre that hops or tunnels between like distortions shows their average, and one on another of the host's sites may differ.", "approximate_point_group": "C1", "shells": [{"nucleus": "¹H", "count": 1, "role": "the defect's own", "place_Å": "-0.11 -0.93 0.76", "from_the_nearest_atom_with_the_most_spin_Å": 3.3, "neighbours": "1 O at 0.98 Å and 1 Ti at 2.37 Å", "spin_on_each_atom": {"HSE06": 0.0, "DD-PBE0": 0.0, "r²SCAN": 0.0, "PBEsol": 0.0}, "isotropic_a_MHz": {"HSE06": 0.05, "DD-PBE0": 0.12, "r²SCAN": 0.17, "PBEsol": 0.53}, "axial_b_MHz": {"HSE06": 1.87, "DD-PBE0": 1.76, "r²SCAN": 1.71, "PBEsol": 1.22}, "principal_values_in_HSE06_MHz": [3.79, -1.86, -1.77], "axis_of_b_in_HSE06": "0.21 -0.24 0.95"}, {"nucleus": "²⁵Mg", "count": 1, "role": "the defect's own", "place_Å": "0.11 0.93 -0.76", "from_the_nearest_atom_with_the_most_spin_Å": 2.09, "neighbours": "6 O at 2.02 to 2.09 Å", "spin_on_each_atom": {"HSE06": -0.003, "DD-PBE0": -0.003, "r²SCAN": -0.004, "PBEsol": -0.002}, "spin_in_its_sphere_in_HSE06": {"s": -0.001, "p": -0.001}, "isotropic_a_MHz": {"HSE06": 2.08, "DD-PBE0": 1.97, "r²SCAN": 2.02, "PBEsol": 1.66}, "axial_b_MHz": {"HSE06": -0.27, "DD-PBE0": -0.27, "r²SCAN": -0.22, "PBEsol": -0.19}, "principal_values_in_HSE06_MHz": [2.39, 2.33, 1.54], "axis_of_b_in_HSE06": "0.44 0.43 0.79", "quadrupole_coupling_eQVzz/h_MHz": {"HSE06": 2.64, "DD-PBE0": 2.48, "r²SCAN": 2.47, "PBEsol": 2.09}, "η_in_HSE06": 0.59}, {"nucleus": "¹⁷O", "count": 1, "role": "the one with the most spin in HSE06", "place_Å": "-0.86 -0.05 -2.33", "neighbours": "1 Mg at 2.09 Å and 2 Ti at 2.09 Å", "spin_on_each_atom": {"HSE06": 0.894, "DD-PBE0": 0.838, "r²SCAN": 0.819, "PBEsol": 0.581}, "spin_in_its_sphere_in_HSE06": {"s": 0.013, "p": 0.708}, "isotropic_a_MHz": {"HSE06": -48.8, "DD-PBE0": -39.2, "r²SCAN": -96.8, "PBEsol": -21.0}, "core's_part_of_a_in_HSE06_MHz": 112, "axial_b_MHz": {"HSE06": -131, "DD-PBE0": -123, "r²SCAN": -121, "PBEsol": -83.0}, "principal_values_in_HSE06_MHz": [-310, 82.7, 81.3], "axis_of_b_in_HSE06": "0.72 -0.70 -0.01", "quadrupole_coupling_eQVzz/h_MHz": {"HSE06": -14.9, "DD-PBE0": -13.9, "r²SCAN": -13.5, "PBEsol": -8.4}, "η_in_HSE06": 0.22}, {"nucleus": "¹⁷O", "count": 1, "place_Å": "1.44 -0.51 -3.71", "from_the_nearest_atom_with_the_most_spin_Å": 2.72, "neighbours": "3 Ti at 1.93 to 1.99 Å", "spin_on_each_atom": {"HSE06": 0.03, "DD-PBE0": 0.038, "r²SCAN": 0.04, "PBEsol": 0.045}, "spin_in_its_sphere_in_HSE06": {"s": 0.001, "p": 0.028}, "isotropic_a_MHz": {"HSE06": -7.97, "DD-PBE0": -7.24, "r²SCAN": -9.64, "PBEsol": -5.32}, "core's_part_of_a_in_HSE06_MHz": 4.5, "axial_b_MHz": {"HSE06": -5.49, "DD-PBE0": -6.62, "r²SCAN": -6.9, "PBEsol": -7.27}, "principal_values_in_HSE06_MHz": [-19.0, -2.6, -2.35], "axis_of_b_in_HSE06": "0.87 0.14 -0.47", "quadrupole_coupling_eQVzz/h_MHz": {"HSE06": 1.87, "DD-PBE0": 1.61, "r²SCAN": 1.5, "PBEsol": 1.05}, "η_in_HSE06": 0.85}, {"nucleus": "¹⁷O", "count": 1, "place_Å": "-1.34 2.26 -3.70", "from_the_nearest_atom_with_the_most_spin_Å": 2.73, "neighbours": "3 Ti at 1.95 to 1.97 Å", "spin_on_each_atom": {"HSE06": 0.028, "DD-PBE0": 0.035, "r²SCAN": 0.037, "PBEsol": 0.043}, "spin_in_its_sphere_in_HSE06": {"s": 0.001, "p": 0.025}, "isotropic_a_MHz": {"HSE06": -7.22, "DD-PBE0": -6.54, "r²SCAN": -8.81, "PBEsol": -4.84}, "core's_part_of_a_in_HSE06_MHz": 4.15, "axial_b_MHz": {"HSE06": -5.1, "DD-PBE0": -6.15, "r²SCAN": -6.44, "PBEsol": -6.93}, "principal_values_in_HSE06_MHz": [-17.4, -2.24, -2.0], "axis_of_b_in_HSE06": "0.15 0.87 -0.47", "quadrupole_coupling_eQVzz/h_MHz": {"HSE06": 1.87, "DD-PBE0": 1.6, "r²SCAN": 1.48, "PBEsol": 1.0}, "η_in_HSE06": 0.73}, {"nucleus": "¹⁷O", "count": 1, "place_Å": "-1.34 -2.31 -3.72", "from_the_nearest_atom_with_the_most_spin_Å": 2.69, "neighbours": "3 Ti at 1.92 to 2.01 Å", "spin_on_each_atom": {"HSE06": 0.022, "DD-PBE0": 0.03, "r²SCAN": 0.032, "PBEsol": 0.042}, "spin_in_its_sphere_in_HSE06": {"s": 0.001, "p": 0.02}, "isotropic_a_MHz": {"HSE06": -3.87, "DD-PBE0": -3.63, "r²SCAN": -5.47, "PBEsol": -2.99}, "core's_part_of_a_in_HSE06_MHz": 3.34, "axial_b_MHz": {"HSE06": -4.13, "DD-PBE0": -5.33, "r²SCAN": -5.57, "PBEsol": -6.73}, "principal_values_in_HSE06_MHz": [-12.1, 0.34, 0.19], "axis_of_b_in_HSE06": "0.45 0.79 0.42", "quadrupole_coupling_eQVzz/h_MHz": {"HSE06": 1.7, "DD-PBE0": 1.45, "r²SCAN": 1.33, "PBEsol": 1.04}, "η_in_HSE06": 0.79}, {"nucleus": "¹⁷O", "count": 1, "place_Å": "-3.12 -0.52 -3.72", "from_the_nearest_atom_with_the_most_spin_Å": 2.69, "neighbours": "3 Ti at 1.93 to 1.98 Å", "spin_on_each_atom": {"HSE06": 0.02, "DD-PBE0": 0.028, "r²SCAN": 0.029, "PBEsol": 0.04}, "spin_in_its_sphere_in_HSE06": {"s": 0.001, "p": 0.019}, "isotropic_a_MHz": {"HSE06": -3.95, "DD-PBE0": -3.75, "r²SCAN": -5.46, "PBEsol": -3.12}, "core's_part_of_a_in_HSE06_MHz": 3.08, "axial_b_MHz": {"HSE06": -3.87, "DD-PBE0": -5.0, "r²SCAN": -5.27, "PBEsol": -6.45}, "principal_values_in_HSE06_MHz": [-11.7, -0.14, -0.02], "axis_of_b_in_HSE06": "0.78 0.43 0.45", "quadrupole_coupling_eQVzz/h_MHz": {"HSE06": 1.72, "DD-PBE0": 1.43, "r²SCAN": 1.31, "PBEsol": 0.93}, "η_in_HSE06": 0.62}, {"nucleus": "⁴⁷Ti", "count": 1, "place_Å": "0.17 1.01 -3.80", "from_the_nearest_atom_with_the_most_spin_Å": 2.09, "neighbours": "6 O at 1.84 to 2.09 Å", "spin_on_each_atom": {"HSE06": -0.018, "DD-PBE0": -0.019, "r²SCAN": -0.021, "PBEsol": -0.018}, "spin_in_its_sphere_in_HSE06": {"s": -0.001, "p": -0.003, "d": -0.017}, "isotropic_a_MHz": {"HSE06": 3.49, "DD-PBE0": 3.09, "r²SCAN": 4.7, "PBEsol": 2.29}, "core's_part_of_a_in_HSE06_MHz": -0.95, "axial_b_MHz": {"HSE06": -0.17, "DD-PBE0": -0.17, "r²SCAN": -0.21, "PBEsol": -0.11}, "principal_values_in_HSE06_MHz": [3.82, 3.52, 3.15], "quadrupole_coupling_eQVzz/h_MHz": {"HSE06": -20.4, "DD-PBE0": -20.1, "r²SCAN": -19.9, "PBEsol": -20.1}, "η_in_HSE06": 0.12}], "agreement_between_methods": {"about": "Each is against HSE06. The overlap is 1 − Σ|s − s′|/Σ(|s| + |s′|) over all atoms, and is 1 where their spins are the same. The counts and the mean are over the shells above that have a principal value of 5 MHz or more in HSE06, and the mean is of the changes' sizes, in the principal value whose axis lies nearest to that of HSE06's largest.", "DD-PBE0": {"overlap_of_the_atoms'_spins": 0.94, "shells_with_the_same_sign_of_a": "5 of 5", "same_strongest_shell": true, "mean_change_in_the_largest_principal_value_percent": 12}, "r²SCAN": {"overlap_of_the_atoms'_spins": 0.92, "shells_with_the_same_sign_of_a": "5 of 5", "same_strongest_shell": true, "mean_change_in_the_largest_principal_value_percent": 26}, "PBEsol": {"overlap_of_the_atoms'_spins": 0.69, "shells_with_the_same_sign_of_a": "5 of 5", "same_strongest_shell": true, "mean_change_in_the_largest_principal_value_percent": 25}}, "host_crystal": {"space_group": "P4_2/mnm", "primitive_cell_Å": ["0.0000 0.0000 2.9532", "4.5962 0.0000 0.0000", "0.0000 4.5962 0.0000"], "supercell_matrix": [[3, 0, 2], [-3, 2, 0], [-3, 0, 2]], "nearest_image_Å": 12.8}, "run_times": ["a rough start in PBEsol or PBEsol+U, an HSE06 relaxation, and the couplings in HSE06 and then in the three other methods, in VASP (145 atoms): 10,512 s on 16 vCPUs (AMD EPYC)."]}